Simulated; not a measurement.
{"material": "amorphous SiO₂/largely crystalline HfO₂ with an oxide layer of 75% Tc and 25% B", "family": "dipole layers between amorphous silica and largely crystalline hafnia", "design": {"dopant": "B", "codopant": "Tc", "share": 75}, "added_cations_1e14_per_cm2": {"B": 1.81, "Tc": 5.44}, "method": "Learned potentials made this structure. NEP89 quenched the two films, and PET-MAD relaxed them, and then, with every mass set to 25 u, melted the middle of the stack at 5000 K, held it at 3200 K for 4.5 ps, cooled it to 1400 K in 9 ps and then to 100 K, and relaxed it. r²SCAN at 500 eV (PAW, Γ point, dipole correction) then relaxed it for up to 12 steps, towards 0.12 eV/Å. Atoms tagged 0 stayed where the potentials put them, and those tagged 2 moved as one body. The undoped stacks' and crystalline oxides' values were calculated beforehand in the DFT code, with the same PAW files. A threshold shift is the vacuum step of a blank, which is the same stack with a layer of HfO₂, less this stack's. In trials with Tc alone, no chain of bonds joined the silica to the hafnia in 8 of 11 cells. The shift of such a cell is that of two separate faces with the oxide between them, and not of a bonded gate stack.", "check_against_measurements": "This method missed its check: for six elements, differences between mean shifts were 0.32 V off, where 0.25 was allowed and predicting no change gives 0.44. That supports a large change's direction, and not its size. The other quantities are unchecked. No measured shift was compared for B. No measured shift was compared for Tc.", "limits": "There is no silicon channel, gate metal or fixed charge, and the layer was put at the interface by hand. The potentials have no explicit long-range electrostatics. PET-MAD's energies favour large dipoles more than r²SCAN's do, so it probably exaggerates differences between layers. The slab's free faces can set its gap. The melt's height is fixed by an assumed volume for each oxide, which the added thickness mostly repeats.", "note": "This is one small glass. Its step scatters from glass to glass by 0.6 to 1.2 V, depending on the layer, so only the mean of many is a prediction. A state's shares are as the DFT code divides it among the atoms, and another division would give other shares.", "zero_of_the_shifts": "The blank only adds HfO₂ to HfO₂, which should shift nothing, yet its vacuum step lies 0.26 ± 0.05 V from that of the stack with no layer, for an unknown cause. So the zero of these shifts is unsure by about that much, and those from the blank were mostly more negative than the measured ones.", "r2SCAN": {"vacuum_step_hafnia_less_silica_eV": -0.179, "slab_gap_eV": 0.647, "highest_filled_state_shares": {"O": 0.96, "Si": 0.0, "Hf": 0.04, "Tc": 0.0, "B": 0.0}, "lowest_empty_state_shares": {"O": 0.48, "Si": 0.01, "Hf": 0.02, "Tc": 0.49, "B": 0.0}, "threshold_shift_V": -1.439, "largest_force_left_eV_per_angstrom": 1.139, "dopants": {"B": {"effective_coordination_number": 2.95, "oxygen_bond_angstrom": 1.363, "share_of_its_oxygens_on_Si": 0.33, "share_of_its_oxygens_on_Hf": 0.5}, "Tc": {"effective_coordination_number": 3.87, "oxygen_bond_angstrom": 1.719, "share_of_its_oxygens_on_Si": 0.08, "share_of_its_oxygens_on_Hf": 0.29}}, "Si_O_Si_bridges": 46, "oxygens_on_one_Si": 4, "O_O_bonds": 0}, "structure_from_the_learned_potentials": {"cell_angstrom": [10.5, 10.5, 31.0], "elements": "O O O O Si O Si O O O O O Si O O Si Si Si O Si Si O O O Si O Si O O Si O O O Si O O O O O Si Si O O Si O O O O O Si Si O O O O O O Si Si O Si O O O Si Si O O Si O O Si O O Hf Hf O O O O O O O O O Hf Hf O Hf O Hf Hf Hf Hf O O Hf O Hf O O O O O O O O Hf Hf O Hf Hf Hf O O O Hf O O O O O O Hf O Hf O O O O O O Hf Hf O O O Hf O O O O Hf Hf Tc O O B O O O O O O O O O O B O O Tc Tc O O O O O O Tc O O O O Tc Tc", "tags": "10110000110111101011100100001110110111110001000101110100000011100101001011211212112221121211122221221211121222221122222121121111121221211112221211111111111111111111111111111111", "positions_angstrom": [[2.734, 7.66, 10.125], [8.443, 6.073, 7.607], [5.937, 5.16, 12.15], [4.509, 9.33, 10.999], [9.724, 2.888, 8.089], [2.887, 0.908, 7.793], [4.263, 3.494, 6.761], [10.034, 6.24, 5.598], [0.562, 9.196, 10.026], [4.866, 4.395, 15.2], [4.219, 4.968, 6.094], [9.438, 6.458, 10.204], [3.44, 1.82, 9.02], [4.53, 5.764, 10.186], [0.678, 5.859, 12.078], [7.697, 0.242, 5.618], [0.643, 2.066, 10.53], [8.454, 5.959, 5.974], [6.293, 0.446, 11.824], [1.664, 4.764, 11.359], [4.431, 5.675, 11.801], [3.634, 6.554, 7.956], [2.22, 6.694, 5.792], [8.805, 0.599, 16.169], [1.938, 1.7, 6.707], [7.77, 4.581, 5.384], [6.352, 8.117, 5.878], [4.83, 7.526, 5.734], [7.485, 4.837, 9.766], [5.511, 10.452, 10.497], [7.003, 2.9, 11.453], [3.028, 2.708, 6.005], [8.898, 8.796, 8.727], [8.841, 5.464, 9.055], [8.655, 2.882, 6.901], [9.829, 2.003, 9.514], [4.03, 7.161, 12.371], [3.124, 4.71, 12.138], [2.164, 2.0, 9.967], [6.532, 1.836, 12.548], [7.491, 9.409, 8.262], [9.236, 10.458, 5.175], [0.541, 7.594, 7.692], [0.692, 9.717, 11.576], [6.641, 9.567, 5.146], [3.904, 3.24, 8.353], [10.012, 4.357, 8.723], [6.637, 9.865, 9.533], [6.643, 8.289, 7.461], [3.184, 6.268, 9.443], [7.214, 4.497, 11.347], [2.132, 9.184, 12.121], [7.672, 0.173, 7.253], [10.095, 9.305, 12.69], [0.144, 10.117, 7.46], [0.609, 8.67, 5.291], [5.844, 3.1, 6.59], [0.024, 8.908, 8.54], [0.727, 7.261, 6.092], [7.322, 1.73, 5.066], [9.597, 6.116, 11.808], [0.733, 3.439, 11.396], [2.008, 5.2, 9.814], [1.306, 0.767, 5.535], [0.179, 10.134, 5.829], [3.346, 8.34, 11.458], [0.671, 2.4, 7.508], [8.601, 4.859, 12.107], [3.73, 6.478, 6.358], [7.495, 7.1, 5.332], [4.691, 1.157, 9.791], [7.357, 3.101, 5.973], [7.682, 2.459, 21.228], [2.24, 1.913, 21.917], [7.466, 7.148, 25.506], [1.155, 3.661, 21.839], [3.65, 9.19, 17.419], [8.614, 1.898, 25.933], [1.243, 9.069, 20.181], [8.94, 3.649, 24.12], [3.151, 0.247, 20.33], [10.347, 8.789, 22.292], [3.363, 5.394, 25.931], [0.966, 3.645, 23.928], [0.927, 8.897, 25.886], [1.104, 0.06, 21.72], [9.324, 2.01, 20.314], [8.615, 8.896, 25.934], [6.293, 3.617, 21.834], [6.214, 3.65, 23.921], [3.724, 5.337, 20.697], [8.335, 9.14, 16.511], [1.264, 7.274, 21.84], [7.466, 3.648, 25.507], [3.369, 8.901, 25.93], [6.173, 8.899, 25.875], [4.805, 8.9, 24.4], [10.202, 3.861, 20.38], [10.057, 8.898, 24.411], [3.368, 1.898, 25.93], [7.841, 4.847, 19.236], [3.685, 3.648, 24.113], [5.724, 6.389, 19.918], [3.991, 10.078, 14.824], [8.139, 7.563, 20.699], [3.69, 7.148, 24.12], [0.772, 1.611, 19.326], [4.805, 1.9, 24.4], [7.469, 0.146, 25.507], [0.924, 1.899, 25.888], [10.057, 1.899, 24.412], [2.219, 3.646, 25.51], [3.579, 8.885, 20.653], [2.912, 7.068, 20.208], [8.938, 7.151, 24.115], [6.168, 5.399, 25.878], [2.219, 7.148, 25.511], [6.216, 7.146, 23.919], [0.968, 7.151, 23.927], [5.038, 5.489, 22.26], [3.688, 0.151, 24.114], [2.316, 5.428, 22.13], [4.318, 7.417, 15.447], [2.223, 0.147, 25.512], [8.97, 8.648, 14.709], [6.498, 7.068, 21.824], [1.351, 0.622, 16.792], [7.562, 5.303, 21.992], [4.922, 2.136, 22.195], [0.921, 5.402, 25.879], [3.316, 2.106, 18.235], [8.611, 5.401, 25.93], [4.802, 5.397, 24.402], [3.749, 2.134, 20.522], [6.173, 1.901, 25.874], [6.909, 6.888, 17.392], [10.319, 5.472, 22.357], [9.134, 5.573, 20.74], [10.311, 1.93, 22.208], [8.941, 0.148, 24.121], [0.967, 0.147, 23.931], [6.216, 0.147, 23.921], [9.788, 8.672, 19.828], [10.053, 5.401, 24.406], [1.63, 1.926, 17.826], [2.532, 3.781, 20.246], [6.963, 10.294, 21.157], [7.735, 3.704, 18.418], [9.505, 8.401, 17.855], [6.684, 4.027, 17.532], [9.706, 0.059, 20.53], [5.11, 3.826, 20.179], [2.944, 2.446, 15.182], [9.047, 7.222, 12.834], [2.464, 8.935, 22.319], [5.358, 9.02, 19.356], [0.99, 3.316, 17.128], [4.537, 5.531, 17.769], [9.386, 8.4, 13.431], [5.173, 2.312, 13.284], [5.5, 1.878, 16.096], [6.13, 5.677, 18.277], [6.441, 10.352, 19.576], [0.093, 6.809, 20.174], [5.573, 1.303, 19.34], [8.417, 2.589, 18.526], [0.013, 1.693, 14.244], [0.514, 0.817, 11.537], [6.324, 9.262, 16.302], [4.546, 8.989, 15.993], [5.076, 8.494, 21.994], [8.873, 3.354, 15.597], [7.712, 1.616, 13.665], [7.805, 10.152, 18.517], [9.008, 1.836, 14.927], [4.582, 2.756, 14.987]]}, "structure_after_r2SCAN": {"cell_angstrom": [10.5, 10.5, 31.0], "elements": "O O O O Si O Si O O O O O Si O O Si Si Si O Si Si O O O Si O Si O O Si O O O Si O O O O O Si Si O O Si O O O O O Si Si O O O O O O Si Si O Si O O O Si Si O O Si O O Si O O Hf Hf O O O O O O O O O Hf Hf O Hf O Hf Hf Hf Hf O O Hf O Hf O O O O O O O O Hf Hf O Hf Hf Hf O O O Hf O O O O O O Hf O Hf O O O O O O Hf Hf O O O Hf O O O O Hf Hf Tc O O B O O O O O O O O O O B O O Tc Tc O O O O O O Tc O O O O Tc Tc", "tags": "10110000110111101011100100001110110111110001000101110100000011100101001011211212112221121211122221221211121222221122222121121111121221211112221211111111111111111111111111111111", "positions_angstrom": [[2.757, 7.681, 10.11], [8.443, 6.073, 7.607], [5.934, 5.182, 12.144], [4.594, 9.287, 10.918], [9.724, 2.888, 8.089], [2.887, 0.908, 7.793], [4.263, 3.494, 6.761], [10.034, 6.24, 5.598], [0.622, 9.238, 9.977], [4.247, 3.983, 15.459], [4.219, 4.968, 6.094], [9.436, 6.464, 10.209], [3.445, 1.818, 9.022], [4.518, 5.74, 10.171], [0.677, 5.871, 12.081], [7.697, 0.242, 5.618], [0.644, 2.084, 10.513], [8.454, 5.959, 5.974], [6.302, 0.477, 11.855], [1.655, 4.784, 11.352], [4.423, 5.666, 11.787], [3.634, 6.554, 7.956], [2.22, 6.694, 5.792], [8.919, 0.848, 15.964], [1.938, 1.7, 6.707], [7.77, 4.581, 5.384], [6.352, 8.117, 5.878], [4.83, 7.526, 5.734], [7.487, 4.841, 9.768], [5.551, 10.48, 10.508], [6.984, 2.921, 11.477], [3.028, 2.708, 6.005], [8.9, 8.79, 8.726], [8.844, 5.468, 9.059], [8.655, 2.882, 6.901], [9.821, 2.003, 9.507], [4.024, 7.153, 12.328], [3.116, 4.702, 12.123], [2.168, 2.022, 9.955], [6.523, 1.868, 12.587], [7.491, 9.409, 8.262], [9.236, 10.458, 5.175], [0.541, 7.594, 7.692], [0.755, 9.749, 11.525], [6.641, 9.567, 5.146], [3.904, 3.24, 8.353], [10.012, 4.357, 8.723], [6.691, 9.93, 9.538], [6.643, 8.289, 7.461], [3.18, 6.28, 9.441], [7.21, 4.512, 11.352], [2.205, 9.258, 12.065], [7.672, 0.173, 7.253], [10.152, 9.256, 12.557], [0.144, 10.117, 7.46], [0.609, 8.67, 5.291], [5.844, 3.1, 6.59], [0.024, 8.908, 8.54], [0.727, 7.261, 6.092], [7.322, 1.73, 5.066], [9.595, 6.13, 11.82], [0.717, 3.467, 11.353], [1.99, 5.231, 9.808], [1.306, 0.767, 5.535], [0.179, 10.134, 5.829], [3.398, 8.369, 11.433], [0.671, 2.4, 7.508], [8.595, 4.874, 12.113], [3.73, 6.478, 6.358], [7.495, 7.1, 5.332], [4.69, 1.166, 9.808], [7.357, 3.101, 5.973], [7.154, 2.386, 21.2], [1.702, 1.759, 21.775], [6.94, 7.087, 25.473], [0.658, 3.578, 21.803], [3.873, 9.334, 16.508], [8.088, 1.838, 25.901], [0.774, 9.031, 20.209], [8.414, 3.589, 24.088], [2.781, 0.202, 20.041], [9.807, 8.71, 22.242], [2.837, 5.334, 25.898], [0.44, 3.585, 23.895], [0.401, 8.837, 25.854], [0.529, -0.008, 21.762], [8.787, 1.958, 20.292], [8.089, 8.836, 25.901], [5.796, 3.566, 21.827], [5.688, 3.59, 23.888], [3.204, 5.291, 20.65], [8.362, 9.375, 16.322], [0.789, 7.205, 21.816], [6.94, 3.588, 25.474], [2.843, 8.841, 25.897], [5.647, 8.839, 25.842], [4.279, 8.84, 24.368], [9.718, 3.771, 20.341], [9.531, 8.838, 24.379], [2.842, 1.838, 25.897], [7.332, 4.762, 19.141], [3.159, 3.588, 24.08], [5.195, 6.338, 19.901], [4.479, 9.507, 13.847], [7.651, 7.466, 20.683], [3.164, 7.088, 24.088], [0.195, 1.592, 19.066], [4.279, 1.84, 24.368], [6.943, 0.086, 25.474], [0.398, 1.839, 25.856], [9.531, 1.839, 24.38], [1.693, 3.586, 25.478], [3.084, 8.886, 20.637], [2.426, 7.053, 20.242], [8.412, 7.091, 24.083], [5.642, 5.338, 25.845], [1.693, 7.088, 25.479], [5.69, 7.086, 23.886], [0.442, 7.09, 23.894], [4.518, 5.428, 22.223], [3.162, 0.09, 24.081], [1.797, 5.355, 22.085], [4.306, 7.028, 15.081], [1.697, 0.087, 25.48], [9.266, 8.724, 14.687], [5.993, 7.009, 21.797], [0.97, 0.065, 16.876], [7.054, 5.229, 21.919], [4.37, 2.105, 22.116], [0.395, 5.342, 25.846], [2.622, 2.125, 17.904], [8.085, 5.34, 25.898], [4.276, 5.337, 24.37], [3.269, 2.052, 20.445], [5.647, 1.84, 25.841], [5.921, 6.421, 17.305], [9.796, 5.391, 22.308], [8.628, 5.493, 20.677], [9.788, 1.876, 22.182], [8.415, 0.088, 24.088], [0.441, 0.087, 23.899], [5.69, 0.087, 23.888], [9.293, 8.609, 19.912], [9.527, 5.341, 24.374], [1.026, 1.609, 17.554], [2.054, 3.688, 20.221], [6.677, 10.203, 20.481], [7.176, 3.576, 18.426], [9.025, 8.576, 17.923], [5.986, 3.727, 17.685], [9.26, 0.036, 20.465], [4.68, 3.811, 20.112], [2.7, 1.788, 14.884], [9.064, 7.223, 12.865], [1.976, 8.929, 22.302], [4.73, 9.019, 19.043], [0.155, 2.666, 16.497], [3.628, 5.236, 18.151], [9.507, 8.404, 13.401], [5.129, 2.34, 13.288], [5.206, 1.466, 16.004], [5.308, 5.322, 18.391], [5.826, 10.356, 19.042], [-0.386, 6.746, 20.149], [4.98, 1.341, 19.11], [7.917, 2.488, 18.487], [-0.178, 2.511, 13.928], [0.538, 0.843, 11.522], [6.56, 8.741, 15.612], [4.785, 8.635, 15.266], [4.649, 8.505, 21.874], [8.398, 3.715, 15.525], [7.684, 1.731, 13.741], [6.951, 10.335, 17.72], [8.985, 2.271, 14.924], [4.278, 2.38, 14.941]]}, "run_times": ["melt and quench of 2 cells with the learned potential PET-MAD, 64 runs (176 atoms): 3,810 to 7,221 s each on 4 vCPUs (AMD EPYC).", "r²SCAN relaxation, 127 runs (176 atoms): 197 to 989 s each on 16 vCPUs (AMD EPYC, Intel Xeon).", "HSE06 single point, 3 runs (176 atoms): 1,290 to 1,454 s each on 16 vCPUs (AMD EPYC, Intel Xeon)."]}